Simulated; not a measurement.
{"formula": "ScSbTe3", "space_group": "Pnma", "property": "Seebeck coefficient against doping and temperature", "of": {"carriers": "holes"}, "method": {"name": "Boltzmann equation at a constant relaxation time, on HSE06's bands with spin–orbit coupling, as our own script fitted them to its levels and r²SCAN's", "program": "The DFT code and BoltzTraP2 26.3.1", "known_error": "In our tests on 16 doped crystals with gaps under 1 eV in r²SCAN, it missed 66 measured coefficients by 20 μV/K in the median, and nine in ten by under 70. Our checks add no k-points between the lines that a note describes, so a value can occasionally be off by several times what they show, above all where many bands cross near an edge, as in a supercell."}, "notes": ["Each mass is that of one parabolic band with as many holes and the same conductivity or Seebeck coefficient. Those are of the holes alone, and count the undoped crystal's own among them.", "The values without an axis are for grains of all orientations side by side.", "While one sign of carrier conducts, the coefficient depends on how the relaxation time changes with energy, and not on its length. The second set of values has scattering in proportion to the density of states, which in doped crystals missed measurements by more, nearly always falling short, and sometimes had the wrong sign.", "The highest power factor is sought among the dopings of 10¹⁷ to 10²¹ per cm³ that give the coefficient the carriers' own sign, and leave the Fermi level within 0.5 eV of the gap.", "Doping only moves the Fermi level in the static crystal's bands, which is crude at 10²¹ per cm³. Phonon drag and polarons are left out, and whether the crystal can be so doped or so heated isn't calculated.", "The remaining notes are on the crystal's structure and ground state.", "Without spin–orbit coupling, a narrow gap in r²SCAN+rVV10 of a compound of Sb, Te, Hg or Tl can be too wide as well as too narrow.", "With spin–orbit coupling a gap in r²SCAN+rVV10 is usually too narrow, so it needn't be nearer the real one than the gap without."], "caution": "Some of these results are doubtful; see the notes after them.", "structure": {"cell": {"a": 10.54, "b": 4.187, "c": 14.708}, "sites": [["Sc", "4c", 0.1518, 0.25, 0.0357], ["Sb", "4c", 0.047, 0.25, 0.6447], ["Te", "4c", 0.1666, 0.25, 0.4688], ["Te", "4c", 0.2885, 0.25, 0.2102], ["Te", "4c", 0.4944, 0.25, 0.6212]], "relaxed_in": "r²SCAN+rVV10", "starting_structure": "a calculated one from the Alexandria database"}, "values": {"net_doping_per_cm3": [1e+18, 1e+19, 1e+20, 1e+21], "seebeck_coefficient_microvolt_per_K": {"300 K": [495, 301, 141, 24], "600 K": [604, 407, 218, 57], "900 K": [421, 453, 262, 88]}, "seebeck_coefficient_with_scattering_by_density_of_states_microvolt_per_K": {"300 K": [424, 229, 68, 20], "600 K": [537, 341, 163, 47], "900 K": [345, 403, 219, 64]}, "seebeck_coefficient_by_axis_microvolt_per_K": {"a": {"300 K": [470, 275, 108, -10], "600 K": [556, 359, 167, 12], "900 K": [468, 400, 207, 47]}, "b": {"300 K": [513, 320, 159, 33], "600 K": [627, 430, 240, 68], "900 K": [415, 473, 281, 97]}, "c": {"300 K": [481, 287, 120, -24], "600 K": [573, 376, 185, -7], "900 K": [404, 411, 218, 26]}}, "conductivity_over_relaxation_time_1e18_per_ohm_m_s": {"300 K": [0.038, 0.38, 3.1, 20], "600 K": [0.029, 0.28, 2.6, 19], "900 K": [0.033, 0.24, 2.3, 18]}, "conductivity_over_relaxation_time_by_axis_1e18_per_ohm_m_s": {"a": {"300 K": [0.031, 0.3, 2.2, 4.6], "600 K": [0.017, 0.17, 1.4, 4.4], "900 K": [0.014, 0.11, 1.0, 4.4]}, "b": {"300 K": [0.062, 0.61, 5.6, 49], "600 K": [0.054, 0.54, 5.3, 48], "900 K": [0.071, 0.52, 5.1, 46]}, "c": {"300 K": [0.023, 0.22, 1.7, 5.6], "600 K": [0.014, 0.14, 1.2, 4.7], "900 K": [0.014, 0.1, 0.92, 4.2]}}, "undoped_seebeck_coefficient_microvolt_per_K": {"600 K": -178, "900 K": -113}, "undoped_seebeck_coefficient_with_scattering_by_density_of_states_microvolt_per_K": {"600 K": -229, "900 K": -179}, "undoped_seebeck_coefficient_by_axis_microvolt_per_K": {"a": {"600 K": 197, "900 K": 84}, "b": {"600 K": -261, "900 K": -148}, "c": {"600 K": -125, "900 K": -86}}, "undoped_conductivity_over_relaxation_time_1e18_per_ohm_m_s": {"600 K": 0.00069, "900 K": 0.024}, "undoped_conductivity_over_relaxation_time_by_axis_1e18_per_ohm_m_s": {"a": {"600 K": 0.00028, "900 K": 0.0083}, "b": {"600 K": 0.0015, "900 K": 0.055}, "c": {"600 K": 0.00032, "900 K": 0.0096}}, "undoped_carriers_of_each_sign_per_cm3": {"600 K": 9700000000000000.0, "900 K": 4.1e+17}, "fermi_level_below_the_valence_band_top_eV": {"300 K": [-0.09, -0.02, 0.06, 0.25], "600 K": [-0.24, -0.12, 0.01, 0.25], "900 K": [-0.4, -0.23, -0.04, 0.24]}, "conductivity_mass_in_electron_masses": {"300 K": [0.73, 0.75, 0.9, 1.4], "600 K": [0.98, 0.99, 1.1, 1.5], "900 K": [1.2, 1.2, 1.2, 1.5]}, "seebeck_mass_in_electron_masses": {"300 K": [1.0, 1.0, 1.2, 0.8], "600 K": [1.2, 1.2, 1.2, 0.97], "900 K": [1.2, 1.2, 1.2, 1.0]}, "highest_power_factor_over_relaxation_time_1e10_W_per_m_K2_s": {"300 K": 6.4, "600 K": 14, "900 K": 20}, "doping_at_that_power_factor_per_cm3": {"300 K": 2e+20, "600 K": 2e+20, "900 K": 3e+20}, "seebeck_coefficient_at_that_power_factor_microvolt_per_K": {"300 K": 117, "600 K": 162, "900 K": 173}, "gap_of_these_bands_eV": 0.95}, "ground_state": {"method": "r²SCAN+rVV10", "program": "dft", "energy_above_hull_meV_per_atom": 21, "magnetic_order": "none"}, "notes_on_the_results": {"notes": ["The bands are r²SCAN's, corrected by a fit to HSE06's own levels at 34 k-points. Near the edges the fit misses a point that is left out of it by about 4 meV, on average.", "The bands have a gap of 0.95 eV, against a gap of 0.71 eV in r²SCAN with spin–orbit coupling. HSE06 was made self-consistent on a thin k-mesh, which can widen a narrow gap by about 0.05 eV.", "The sums count the calculated bands' states within 1.2 eV of the band edges, with BoltzTraP2's limit on the Fermi function's argument (fd._FD_XMAX) set to 60. For the second set, our script finds the mean squared velocity at each energy in bins of 0.005 meV, on up to eight randomly shifted k-meshes.", "BoltzTraP2 interpolated the bands from 368 k-points that symmetry leaves distinct, and misses further points near the edges by about 1 meV. The crystal's lattice planes lie up to 14.7 Å apart, so each k-point near a band edge was put on a line of 16 across the zone, at right angles to those planes. As a check, the sums were repeated with lines of half as many, and with a Fourier series that is smoother from one line to the next, each time with other random shifts. That changes the given tables of Seebeck coefficients and conductivities by 3% or less, with a coefficient's size taken as at least 86 μV/K and at most 500.", "The undoped crystal's own electrons and holes change the coefficient by 10 μV/K or more up to 10¹⁸ per cm³ at 900 K, and the second set's often at heavier doping and lower temperature too. Those values hang on the gap, and on giving electrons and holes the same relaxation time.", "The undoped values hang on the gap, and the coefficient above all on the assumption that electrons and holes have the same relaxation time. At 600 K they hold only for a perfect crystal, since a real one's defects can outnumber so few carriers. At 300 K so few carriers cross the gap that they aren't given.", "The remaining notes are on the crystal's structure and ground state.", "The ground state's band edges weren't searched for again with spin–orbit coupling, so its gap with that may be too wide."]}, "run_times": {"this_property": ["r²SCAN single point, 2 runs (20 atoms): 11 s (16 k-points) and 35 s (60 k-points) on 4 vCPUs.", "r²SCAN single point with band energies, 2 runs (20 atoms, 48 k-points): 9 s (bands at 12 k-points) and 27 s (bands at 75 k-points) on 16 vCPUs (AMD EPYC).", "r²SCAN+SOC single point with band energies, 7 runs (20 atoms, 36 k-points): from 32 s (bands at 4 k-points) to 85 s (bands at 36 k-points) on 16 vCPUs (AMD EPYC), summing to 7.0 min.", "Gaussian-process model of a hybrid's correction to the bands, 3 runs: 1 to 2 s each on 4 vCPUs, summing to 5 s.", "HSE06+SOC single point with band energies, 5 runs (20 atoms, 6 k-points, bands at 6 k-points, light settings): 1.9 to 2.8 min each on 32 vCPUs (AMD EPYC), summing to 12 min.", "r²SCAN+SOC single point with band energies, 5 runs (20 atoms, 36 k-points, bands at 51 k-points): 95 s to 3.6 min each on 16 vCPUs (Intel Xeon), summing to 12 min.", "BoltzTraP2, band interpolation and Boltzmann transport, 3 runs (20 atoms, 22 bands): from 12 s (368 irreducible k-points) to 15 s (206 irreducible k-points) on 4 vCPUs (AMD EPYC), summing to 39 s.", "Together these used 12 vCPU-hours."]}}